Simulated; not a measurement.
{"reaction": "Zn(guan)2 → Zn(guan) + guan", "what": "Loss of guan from bis(N,N'-diisopropyl-2-dimethylamidoguanidinato)zinc as a radical, in the gas", "ligands": {"guan": "N,N'-diisopropyl-2-dimethylamidoguanidinato"}, "about": "Each species is calculated as one uncharged molecule in vacuum, in its lowest form found, whatever its form in a real solid, liquid or vapour. Molecules are chosen to fill series, and some have never been made.", "series": ["Loss of guan from M(guan)2 as a radical, in the gas", "Loss of X from ZnX2 as a radical, in the gas"], "method": {"program": "The DFT code, in Gaussian basis sets, with all electrons and scalar relativity (X2C).", "structures": "Shapes, conformers and spins were searched with the learned potential OrbMol-v2. The lowest few of each spin were then relaxed in PBE0-D3(BJ), which also gave the harmonic vibrations. That used x2c-TZVPPall on C and H, and the energies' basis on other atoms.", "energies": "Single points on those structures, each with a search for lower electronic states, in x2c-TZVPPall (quadruple zeta from K on) with added diffuse functions, and with no counterpoise correction. Open shells are unrestricted, and so is a singlet where that lowers it. Each species has the spin that is lowest in ωB97M-V, which is the main method. ωB97M(2) is a double hybrid.", "thermal_terms": "An ideal gas at 1 bar, of rigid rotors with PBE0-D3(BJ)'s unscaled harmonic vibrations. The entropy of modes under about 100 cm⁻¹ is damped by Grimme's formula. Only one conformer counts, so entropies and free energies of floppy molecules are rough. All the methods share these terms, and the spin–orbit shift.", "charges_and_bond_orders": "Intrinsic charges and spin populations come from the DFT code's own form of intrinsic atomic orbitals, and bond orders are Wiberg–Mayer indices in similar orbitals.", "spin_orbit_coupling": "Only degenerate radicals' first-order lowering is counted, from their PBE0 orbitals, or for a free atom from the DFT code's built-in PBE atom."}, "check_against_measurements": "This reaction counts as unchecked, as the check had too few cases like it. On 36 measured main-group bond enthalpies (nearly all to H, halogens or alkyls, and none of them to Ga or In), ωB97M-V is off by a mean of 10 kJ/mol (3.1%), and passes the marks that were set beforehand.", "check_of_the_search": "Of 139 random reactions that were searched again, with 2.5 times the effort and other random starts, 0 of 263 species and 2 of 32 saddles came out over 4 kJ/mol lower. The largest fall in a barrier was 41 kJ/mol (13%). The reaction enthalpies moved by a mean of 0.1 kJ/mol (0.04%). That leaves out 1 whose repeat hadn't ended.", "products_less_reactants": {"enthalpy_at_298_K_kJ_per_mol": {"ωB97M-V": 381.2, "PBE0-D3(BJ)": 363.4, "r²SCAN-D4": 353.6, "ωB97M(2)": 384.6}, "agreement": "The 4 values agree on its sign. They span 31 kJ/mol, or 8% of ωB97M-V's.", "its_parts_kJ_per_mol": {"ωB97M-V electronic energy": 391.1, "spin–orbit shift": 0.0, "PBE0-D3(BJ) zero-point energy": -9.3, "heating to 298 K": -0.6}, "PBE0-D3(BJ)_entropy_at_298_K_J_per_mol_K": 224, "ωB97M-V_Gibbs_energy_at_1_bar_kJ_per_mol": {"298 K": 314, "500 K": 266, "700 K": 218}, "D3(BJ)_dispersion's_part_of_PBE0's_value_kJ_per_mol": 35.7}, "the_broken_bond_in_PBE0-D3(BJ)": {"ligand": "guan", "binds": "by 2 of its 2 possible donor atoms", "distances_Å": {"Zn–N": [2.022, 2.023]}, "sum_of_those_bonds'_orders": 0.5, "ligand's_intrinsic_charge_e": -0.71, "ligand's_Bader_charge_e": -0.59, "electronic_energy_to_part_the_unrelaxed_fragments_kJ_per_mol": 447, "their_relaxation_afterwards_kJ_per_mol": {"the rest": -1, "the ligand": -73}}, "ceilings_on_the_rate": {"method": "A rough ceiling, as no path was searched: the equilibrium constant, times the rate at which the two products would rejoin if every collision of hard spheres 5 Å across did so, and at most kT/h. A barrier to rejoining, a change of spin or the need to line up makes the real rate lower, perhaps by powers of ten. It's the forward rate alone, in the high-pressure limit, so a small molecule at a reactor's pressure can be far slower, and a surface far faster. The rates aren't checked against measurements, and an error of 10 kJ/mol changes one 8-fold at 300 °C. The methods share their entropies, whose error can be tenfold too, and isn't in the spread.", "200 °C": {"log10_of_the_rate_per_s": {"ωB97M-V": -20.5, "PBE0-D3(BJ)": -18.6, "r²SCAN-D4": -17.5, "ωB97M(2)": -20.9}, "spread_across_methods_in_powers_of_ten": 3.4, "in_ωB97M-V": {"set_by": "the products' parting", "ΔH_kJ_per_mol": 379, "log10_of_the_prefactor_of_exp(−ΔH/RT)_per_s": 21.4}}, "300 °C": {"log10_of_the_rate_per_s": {"ωB97M-V": -13.1, "PBE0-D3(BJ)": -11.5, "r²SCAN-D4": -10.6, "ωB97M(2)": -13.4}, "spread_across_methods_in_powers_of_ten": 2.8, "in_ωB97M-V": {"set_by": "the products' parting", "ΔH_kJ_per_mol": 378, "log10_of_the_prefactor_of_exp(−ΔH/RT)_per_s": 21.3}}, "400 °C": {"log10_of_the_rate_per_s": {"ωB97M-V": -7.9, "PBE0-D3(BJ)": -6.6, "r²SCAN-D4": -5.8, "ωB97M(2)": -8.2}, "spread_across_methods_in_powers_of_ten": 2.4, "in_ωB97M-V": {"set_by": "the products' parting", "ΔH_kJ_per_mol": 377, "log10_of_the_prefactor_of_exp(−ΔH/RT)_per_s": 21.3}}}, "species": [{"species": "Zn(guan)2", "name": "bis(N,N'-diisopropyl-2-dimethylamidoguanidinato)zinc", "formula": "C18H40N6Zn", "spin": "singlet", "starts_relaxed": {"by the learned potential": 88, "by DFT, until clearly higher": 2}, "in_PBE0-D3(BJ)": {"bonds_to_the_centre": [{"ligand": "guan", "count": 2, "binds": "by 2 of its 2 possible donor atoms", "distances_Å": {"Zn–N": [2.019, 2.023]}, "sum_of_those_bonds'_orders": 0.5, "ligand's_intrinsic_charge_e": -0.71}], "angles_degrees": {"N–Zn–N": [67, 133, 135, 136]}, "centre's_charge_e": {"intrinsic": 1.42, "Bader": 1.18}, "dipole_moment_D": 0.14, "highest_filled_level_eV": -5.69, "orbital_gap_eV": 5.44, "zero_point_energy_kJ_per_mol": 1521.5, "entropy_at_298_K_J_per_mol_K": 834, "strongest_harmonic_infrared_bands_[cm⁻¹,km/mol]": [[1526, 534], [1535, 548], [1583, 801], [3006, 314], [3117, 208]], "atoms_Å": "Zn 0.000 0.000 0.000; C 2.622 2.112 -1.090; C 2.354 0.900 -1.964; C 3.373 -0.200 -1.692; N 1.001 0.453 -1.699; C 0.443 -0.598 -2.304; N 0.702 -0.938 -3.605; C 0.963 0.058 -4.608; C 0.643 -2.299 -4.060; N -0.386 -1.282 -1.512; C -1.591 -1.939 -1.978; C -2.483 -0.999 -2.781; C -2.327 -2.469 -0.760; H 3.628 2.502 -1.252; H 1.902 2.905 -1.302; H 2.523 1.840 -0.035; H 2.473 1.216 -3.007; H 4.391 0.146 -1.889; H 3.314 -0.512 -0.646; H 3.184 -1.074 -2.318; H 2.008 0.058 -4.941; H 0.331 -0.130 -5.483; H 0.716 1.043 -4.218; H -0.272 -2.522 -4.623; H 1.497 -2.498 -4.715; H 0.705 -2.972 -3.207; H -1.353 -2.802 -2.613; H -3.397 -1.505 -3.102; H -2.763 -0.138 -2.169; H -1.970 -0.628 -3.670; H -3.238 -2.996 -1.049; H -1.692 -3.152 -0.195; H -2.601 -1.641 -0.099; C 0.454 -2.569 2.335; C 1.061 -1.243 2.777; C 2.579 -1.298 2.714; N 0.570 -0.177 1.933; C -0.397 0.663 2.294; N -0.599 1.047 3.598; C 0.505 1.302 4.484; C -1.894 1.433 4.080; N -1.143 1.082 1.269; C -1.715 2.412 1.177; C -2.352 2.543 -0.195; C -0.672 3.502 1.394; H -0.634 -2.537 2.410; H 0.820 -3.398 2.945; H 0.712 -2.769 1.291; H 0.759 -1.074 3.817; H 2.974 -2.109 3.330; H 2.901 -1.465 1.683; H 3.022 -0.359 3.050; H 0.479 2.344 4.826; H 1.443 1.140 3.959; H 0.480 0.659 5.371; H -2.040 1.028 5.086; H -2.665 1.021 3.433; H -2.022 2.523 4.136; H -2.511 2.553 1.919; H -3.110 1.772 -0.340; H -2.821 3.521 -0.320; H -1.593 2.422 -0.974; H 0.128 3.405 0.656; H -0.223 3.430 2.387; H -1.115 4.496 1.294"}}, {"species": "Zn(guan)", "name": "(N,N'-diisopropyl-2-dimethylamidoguanidinato)zinc", "formula": "C9H20N3Zn", "spin": "doublet", "⟨S²⟩_in_ωB97M-V": 0.752, "starts_relaxed": {"by the learned potential": 40, "by DFT, until clearly higher": 2}, "in_PBE0-D3(BJ)": {"bonds_to_the_centre": [{"ligand": "guan", "count": 1, "binds": "by 2 of its 2 possible donor atoms", "distances_Å": {"Zn–N": [2.046, 2.047]}, "sum_of_those_bonds'_orders": 0.52, "ligand's_intrinsic_charge_e": -0.77}], "angles_degrees": {"N–Zn–N": [66]}, "centre's_charge_e": {"intrinsic": 0.77, "Bader": 0.55}, "centre's_intrinsic_spin_population": 0.75, "dipole_moment_D": 3.47, "highest_filled_level_eV": -4.67, "orbital_gap_eV": 2.94, "zero_point_energy_kJ_per_mol": 759.8, "entropy_at_298_K_J_per_mol_K": 545, "strongest_harmonic_infrared_bands_[cm⁻¹,km/mol]": [[1496, 114], [1512, 416], [1577, 338], [3011, 148], [3121, 198]], "atoms_Å": "Zn 0.000 0.000 0.000; C -1.124 0.090 3.331; C -1.021 1.475 2.703; C 0.145 2.250 3.296; N -0.861 1.355 1.270; C -1.849 1.542 0.398; N -2.877 2.421 0.629; C -2.654 3.689 1.273; C -4.185 2.226 0.068; N -1.746 0.798 -0.707; C -2.185 1.233 -2.019; C -1.614 2.593 -2.400; C -1.772 0.173 -3.025; H -1.976 -0.457 2.922; H -1.242 0.153 4.415; H -0.219 -0.486 3.119; H -1.950 2.007 2.934; H 1.084 1.740 3.066; H 0.205 3.256 2.877; H 0.057 2.331 4.381; H -2.948 4.505 0.602; H -3.233 3.790 2.197; H -1.598 3.804 1.506; H -4.938 2.489 0.818; H -4.366 2.845 -0.820; H -4.321 1.180 -0.196; H -3.279 1.303 -2.062; H -1.946 2.891 -3.397; H -0.522 2.554 -2.401; H -1.922 3.367 -1.695; H -2.190 -0.798 -2.754; H -0.683 0.076 -3.047; H -2.113 0.433 -4.029"}}, {"species": "guan", "name": "the neutral radical of the N,N'-diisopropyl-2-dimethylamidoguanidinato ligand", "formula": "C9H20N3", "smiles": "CC(C)[N]C(=NC(C)C)N(C)C", "spin": "doublet", "⟨S²⟩_in_ωB97M-V": 0.786}], "run_times": ["search over shapes, conformers and spins, with the learned potential OrbMol-v2, 3 runs (32 to 65 atoms): 237 to 1,943 s each on 4 vCPUs (AMD EPYC).", "PBE0-D3(BJ) relaxations and vibrations, in the DFT code (65 atoms): 1,268 s on 32 vCPUs (AMD EPYC).", "single points in four functionals, with PBE0's charges and bond orders, in the DFT code (65 atoms): 520 s on 32 vCPUs (AMD EPYC).", "PBE0-D3(BJ) relaxations and vibrations, in the DFT code, 2 runs (32 to 33 atoms): 231 to 442 s each on 16 vCPUs (AMD EPYC).", "single points in four functionals, with PBE0's charges and bond orders, in the DFT code, 2 runs (32 to 33 atoms): 90 to 150 s each on 16 vCPUs (AMD EPYC).", "PBE0-D3(BJ) single points of the two unrelaxed fragments, in the DFT code (33 atoms): 30 s on 16 vCPUs (AMD EPYC)."]}